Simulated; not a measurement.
{"formula": "SrPdO(PO4)", "space_group": "C2/c", "property": "orbital make-up of the electronic states", "method": {"name": "r²SCAN, with Löwdin's projections of the states", "program": "our DFT code", "known_error": "In our tests on 61 crystals, our DFT code and VASP agreed within 0.05 eV on a centre and 1 point on a share nine times in ten, but another choice of orbitals often changes a share by 10 to 60% of itself, and typically moves a centre by 0.1 eV, or by 0.3 for an early metal's d and 0.7 for a metal's p."}, "notes": ["Our DFT code projects the states on free atoms' orbitals, made orthogonal by Löwdin's method, and our own script averages over energy, so counts and shares are approximate.", "A shell's centre is the mean energy of the middle 80% of its filled states, over all its element's atoms, and its marks are the means around their 10% and 90% points. Its count includes its share of the bonds, so a formally empty shell has one too.", "What a shell has below the lowest energy that is counted, as in the 2s bands of N, O and F, is left out, so its count can be short.", "Energies are from the Fermi level, and states are counted down to −12 eV. A shell may have gaps between its marks, so its centre is a mean and needn't be a level. Weight in a distant band can pull a mark far out, and the centre too.", "Densities of states are of both spins, and are converged to about 5%, except beside narrow peaks and in dips. Those at the Fermi level are averaged over about 0.1 eV, so beside a steep edge they take in its tail.", "The rest of the states lies in shells that aren't named, such as most elements' outer s, or in no orbital, as between the atoms. Most metals' empty p shells aren't projected on, so their neighbours' counts and shares take in part of that weight.", "The empty d shell of Sr is projected on for the shares, and not for the counts.", "The d shell of Sr is wide enough to take in part of the neighbours' states, so its weight at the Fermi level can be too high."], "structure": {"cell": {"a": 6.45, "b": 10.47, "c": 6.745, "beta": 114.03}, "sites": [["Sr", "4e", 0, 0.3327, 0.25], ["Pd", "4a", 0, 0, 0], ["P", "4e", 0, 0.6495, 0.25], ["O", "4e", 0, 0.0797, 0.25], ["O", "8f", 0.1188, 0.2702, 0.64], ["O", "8f", 0.1703, 0.4413, 0.9274]], "relaxed_in": "r²SCAN", "starting_structure": "a calculated one from the Alexandria database"}, "values": {"filled_shells": {"Pd 4d": {"electrons_per_atom": 8.3, "centre_eV": -2.43, "lower_mark_eV": -5.9, "upper_mark_eV": -0.3}, "P 3p": {"electrons_per_atom": 1.0, "centre_eV": -5.37, "lower_mark_eV": -6.6, "upper_mark_eV": -2.9}, "O 2p": {"electrons_per_atom": 5.0, "centre_eV": -3.27, "lower_mark_eV": -6.4, "upper_mark_eV": -0.9}}, "states_at_the_fermi_level_per_eV_per_atom": 0.3, "mean_states_per_eV_per_atom_in_ranges_from_the_fermi_level": {"−1.5 to 0 eV": 0.73, "−0.3 to 0 eV": 0.62, "0 to 0.3 eV": 0.15, "0 to 1.5 eV": 0.084}, "shares_at_the_fermi_level_percent": {"Pd 4d": 48, "O 2p": 47, "Sr 4d": 1, "the rest": 4}, "states_at_the_fermi_level_per_eV_per_atom_of_its_element": {"Sr 4d": 0.018, "Pd 4d": 1.15, "P 3p": 0.002, "O 2p": 0.23}}, "ground_state": {"method": "r²SCAN", "program": "our DFT code", "energy_above_hull_meV_per_atom": 96, "magnetic_order": "none"}, "notes_on_the_results": {"notes": ["Within 1.5 eV of the Fermi level the density of states, per eV and atom and averaged over about 0.1 eV, is highest (1.00) at −1.35 eV. It stays above half of that from −2.08 to −0.12 eV, which reaches beyond those 1.5 eV. Within 1.5 eV of the Fermi level it is lowest (0.000) at +1.40 eV."]}, "run_times": {"this_property": ["Our DFT code, r²SCAN single point with density of states, 4 runs (16 atoms, 1,859-point k-mesh for the density of states, spin-polarised): from 4.1 min (1,089 k-points) to 6.4 min (294 k-points) on 16 vCPUs (AMD EPYC), summing to 19 min.", "Of these, the runs added for the analysis of the shells (methods run: r²SCAN) used 2.3 vCPU-hours.", "Of these, the runs added for the analysis of the Fermi level (methods run: r²SCAN) used 2.8 vCPU-hours.", "A calculation may also rest on runs that weren't added for it."]}}